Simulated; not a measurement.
{"property": "adsorption energy", "adsorbate": "AlHMe2", "adsorbate_name": "hydridodimethylaluminium", "adsorbate_formula": "C2H7Al", "surface": "Ru(0001), with a quarter layer of O in hcp hollows (2×2)", "series": ["Adsorption of compounds of Al on Ru(0001), with a quarter layer of O in hcp hollows (2×2), changing the ligands", "Adsorption of AlHMe2 on the metals, nitrides and oxides that meet in selective deposition, changing the surface", "Adsorption of AlHMe2 on Ru(0001), changing how the surface is ended"], "definition": "The energy of the slab with one adsorbate, less those of the relaxed clean slab and the free adsorbate, so that a negative one means binding. It has no zero-point, thermal or spin–orbit term.", "method": "Plane-wave PAW DFT, with a dipole correction and Gaussian smearing of 0.2 eV, extrapolated to none. r²SCAN+rVV10 relaxed the slabs at a cutoff of 570 eV with a shifted 2×2 mesh, and their energies are single points with a shifted 3×3 mesh. rev-vdW-DF2 and vdW-DF2 each relaxed the lowest structure and its references again, with no search of its own (so a looser form may be lower in it) and with the slab scaled to its own lattice, at 510 eV (570 for vdW-DF2). The free adsorbate is in a box, at Γ with 0.01 eV of smearing, relaxed from a conformer that the learned potential OrbMol chose. The DFT code's cutoffs are the middle of a smooth edge, and its single points have its search for lower electronic states. The slab's runs have no spin.", "slab": "The slab was cut from the bulk crystal, with 4 atomic layers. The lowest 2 are held at the bulk's places. Its cell has 64 Ru and 4 O, and one adsorbate on one side, which is 0.99 per nm².", "search": "The learned potential PET-MAD with D3 and another learned potential proposed poses from 240 starts and 48 further moves. DFT took a few steps in 12 trials, and went on to relax 3. The search was for the whole molecule, and didn't look for its reactions, whose products may lie much lower. Starts were put in contact, so a barrier may lie between the gas and a structure here.", "known_errors": "This sort of face wasn't checked against measurements. On others r²SCAN+rVV10 mostly bound small adsorbates too strongly, with mean errors of 23% for atoms, radicals and CO on bare metals, 31% for other molecules there and 41% on bare conducting compounds. Against the RPA on its own structures, on Cu, Ru, Mo and TiN, r²SCAN+rVV10 bound molecules more strongly by 0.42 eV on average (44%, in 38 cases), and atoms and radicals by 0.45 eV (12%, in 17). rev-vdW-DF2 did so by 21% and 13%. In 70 random cases, two searches that were at least as thorough as this one differed by over 0.05 eV in five (by up to 1.2 eV, or about 50%), and in a sixth only one of them found a minimum with the molecule whole. So a lower structure is missed in a few per cent or more. In 25 cases, 1.3 to 2 times the area moved the energy by 0.02 eV on average (1%), and 0.19 at most. On ten metallic faces two more held layers moved CO's and O's energies by 0.06 eV on average (2%), and by 0.13 at most.", "notes": ["The energies count from a single molecule, but its vapour can be largely dimers or larger clusters, from which it would bind less strongly."], "doubts": ["Some of these results are doubtful; see the notes after them."], "adsorption_energy_eV": {"r²SCAN+rVV10": -2.85, "rev-vdW-DF2": -2.53, "vdW-DF2": -2.01}, "agreement": "The 3 functionals agree on the sign. They span 0.84 eV, or 29% of r²SCAN+rVV10's value.", "lower_product_from_another_start": {"about": "So in r²SCAN+rVV10 the whole adsorbate is at best metastable. The barrier to this wasn't calculated and may be high, and other products may lie lower.", "binding": "It is split into CH4Al (bonded to the surface's O and Ru) and CH3 (bonded to the surface's Ru). Within the adsorbate 1 Al–C bond opened.", "energy_from_the_same_zero_eV": {"r²SCAN+rVV10": -3.25, "rev-vdW-DF2": -2.87, "vdW-DF2": -1.61}}, "in_r²SCAN+rVV10": {"geometry": {"about": "A bond here is a distance within 0.4 Å of the sum of two covalent radii, or 0.3 Å with H.", "binding": "1 of its H is bonded to 1 Ru of the surface; its Al is bonded to 1 O and 1 Ru of the surface.", "bonds_to_the_surface": {"adsorbate H (which had bonds to 1 Al) to surface Ru": {"ang": [1.67], "bond_index_ICOBI": [0.42]}, "adsorbate Al (which had bonds to 2 C and 1 H) to surface O (which had bonds to 3 Ru)": {"ang": [1.88], "bond_index_ICOBI": [0.5]}, "adsorbate Al (which had bonds to 2 C and 1 H) to surface Ru": {"ang": [2.96], "bond_index_ICOBI": [0.16]}}, "height_of_its_lowest_Al_over_the_outermost_O_ang": 1.31, "its_most_changed_bonds_free_and_adsorbed_ang": {"Al–H": [[1.591, 1.897]], "Al–C": [[1.948, 1.963], [1.948, 1.962]]}, "angles_free_and_adsorbed_deg": {"at its bonded Al": [[118.6, 119.0, 122.4], [100.6, 100.6, 123.2]]}, "largest_move_in_the_slab_but_for_H_ang": {"O": 0.18}, "shortest_distance_to_its_periodic_images_ang": 5.95}, "parts_of_the_energy_eV": {"straining_the_slab": 0.25, "straining_the_adsorbate": 1.35, "between_its_periodic_images_without_the_slab": -0.01, "joining_the_two_in_those_shapes": -4.44}, "rVV10's_term_within_the_whole_eV": -0.42, "bader_charges_e": {"net_on_the_adsorbate's_atoms": 0.43, "at_its_closest_bonds_before_and_after": {"adsorbate H (which had bonds to 1 Al)": [-0.77, -0.45], "surface O (which had bonds to 3 Ru)": [-0.93, -1.24], "adsorbate Al (which had bonds to 2 C and 1 H)": [2.32, 2.38], "surface Ru": [-0.01, 0.0]}}, "dipole_of_the_free_adsorbate_debye": 0.69, "work_function_clean_and_covered_eV": [5.29, 5.19], "d_band_centre_of_the_clean_site_from_the_fermi_level_eV": {"Ru": -1.64}, "structure": {"about": "In Å, from the slab's nearest atom, with z along the outward normal.", "cell_ang": [[10.788, 0.0, 0.0], [-5.394, 9.343, 0.0], [0.0, 0.0, 28.0]], "adsorbate": ["Al 0.00 1.55 2.53", "H 0.00 -0.14 1.66", "C -1.72 1.48 3.46", "H -2.42 2.24 3.12", "H -1.57 1.64 4.54", "H -2.21 0.51 3.34", "C 1.73 1.47 3.46", "H 1.58 1.56 4.54", "H 2.25 0.53 3.27", "H 2.41 2.27 3.16"], "nearest_atoms_of_the_slab": ["Ru 0.00 0.00 0.00", "O 0.01 3.01 1.35", "Ru 1.44 2.27 0.03", "Ru -1.43 2.27 0.02", "O 2.72 -1.59 1.17", "Ru -1.27 -2.42 0.06", "Ru 1.27 -2.41 0.06", "O -2.71 -1.59 1.17", "Ru -2.71 0.06 0.05", "Ru 2.70 0.06 0.05", "Ru -3.96 2.26 0.05", "Ru 3.97 2.26 0.05", "O -5.39 3.07 1.18"]}}, "as_the_other_functionals_relaxed_it": {"rev-vdW-DF2": {"lattice_longer_by_percent": 0.5, "bond_from_its_H_to_Ru_ang": 1.68}, "vdW-DF2": {"lattice_longer_by_percent": 3.6, "binding": "1 of its H is bonded to 1 Ru of the surface; its Al is bonded to 1 O of the surface.", "bond_from_its_H_to_Ru_ang": 1.74}}, "orbital_levels_from_the_vacuum_eV": {"about": "An empty level within 1.2 eV of the vacuum is left out.", "r²SCAN+rVV10": {"free_adsorbate": {"highest_filled": -6.74, "lowest_empty": -1.21}}}, "notes_on_the_results": {"doubts": ["It counts as whole, but has 1 Al–H bond stretched by over 18%, and so has gone part of the way to a reaction."]}, "runs_below": "They are those on the slab with its adsorbate, and any that ran out of memory. The references' had like inputs, and are left out with their warnings. The first steps were stopped after six on purpose, which the DFT code can call a failure.", "run_times": ["relaxations with a learned potential, and not DFT (78 atoms): 26 s on one shared H100.", "search for poses with the learned potential PET-MAD-S 1.6.0 and D3 (78 atoms): 843 s on 16 vCPUs (AMD EPYC).", "r²SCAN+rVV10 first steps from several poses in the DFT code, 4 runs (78 atoms): 498 to 942 s each on 8 vCPUs (AMD EPYC).", "r²SCAN+rVV10 relaxation, 3 runs (78 atoms): 102 to 473 s each on 8 vCPUs (AMD EPYC).", "r²SCAN+rVV10 single point, 2 runs (78 atoms): 526 to 913 s each on 8 vCPUs (AMD EPYC).", "rev-vdW-DF2 relaxation, 2 runs (78 atoms): 273 to 453 s each on 8 vCPUs (AMD EPYC).", "rev-vdW-DF2 single point, 2 runs (78 atoms): 179 to 195 s each on 8 vCPUs (AMD EPYC).", "vdW-DF2 relaxation, 2 runs (78 atoms): 435 to 678 s each on 8 vCPUs (AMD EPYC).", "vdW-DF2 single point, 2 runs (78 atoms): 137 to 172 s each on 8 vCPUs (AMD EPYC)."]}